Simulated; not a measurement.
{"formula": "Li2NpSnSe4", "space_group": "P2/m", "property": "Mössbauer parameters", "of": {"nucleus": "119Sn"}, "method": {"name": "r²SCAN", "program": "dft", "known_error": "In our tests its isomer shifts missed 27 measured ones by 0.12 mm/s on average, and its splittings were typically a quarter off, and too large for tin(II)."}, "notes": ["The parameters are for atoms at rest. Velocities are for the γ ray of 23.87 keV. The splitting has the sign of eQVzz, for the excited level's tabulated quadrupole moment Q of −132 mb (Stone, IAEA, INDC(NDS)-0833, 2021).", "The hyperfine field rests on the calculated magnetic order, leaves out its orbital and dipolar parts, and isn't given as a value. At Sb in Pd₂MnSb it was 15% too large (Phys. Rev. C 13, OSTI 7362589).", "The isomer shift is against CaSnO₃ or SnO₂, from the density at the nucleus by a straight line that is fitted to the measured shifts of 27 sites. How well it ranks similar crystals hasn't been tested.", "Spin–orbit coupling is left out, which can move the gradients at and beside Np and Sn. In our tests it moved some heavy elements' by next to nothing, and Bi's in Bi₂Se₃ by over half.", "The gradients are those of the magnetic state, whose order, uneven filling of the orbitals or slight distortion can give a site a gradient or an asymmetry that the structure's symmetry forbids.", "The remaining notes are on the crystal's structure and ground state.", "A partly filled 5f shell has several states in r²SCAN, and a calculation can end in one that is up to 0.1 eV per atom above the lowest, with another gap and another ranking of the magnetic orders.", "The ground state's moments on neptunium are the spins alone, without the orbital moments that spin–orbit coupling brings. The real moments on neptunium, and their order, may be quite different, or they may vanish.", "r²SCAN puts the filled 5f levels of neptunium too high and the empty ones too low, so the real gap may be much wider than r²SCAN's.", "r²SCAN can choose the wrong magnetic order, or give one to a crystal that really has none."], "structure": {"cell": {"a": 6.828, "b": 4.127, "c": 7.324, "beta": 110.44}, "sites": [["Li", "1a", 0, 0, 0], ["Li", "1f", 0, 0.5, 0.5], ["Np", "1e", 0.5, 0.5, 0], ["Sn", "1g", 0.5, 0, 0.5], ["Se", "2m", 0.2477, 0, 0.7551], ["Se", "2n", 0.2492, 0.5, 0.2306]], "relaxed_in": "r²SCAN", "starting_structure": "a calculated one from the Alexandria database"}, "values": {"sites": {"Sn": {"isomer_shift_mm_per_s": 3.79, "quadrupole_splitting_mm_per_s": -0.15, "Vzz_1e21_V_per_m2": 1.77, "asymmetry": 0.44, "Vzz_axis": "towards a neighbouring Se", "contact_hyperfine_field_T": null}}}, "ground_state": {"method": "r²SCAN", "program": "dft", "energy_above_hull_meV_per_atom": 47, "magnetic_order": "antiferromagnetic"}, "notes_on_the_results": {"notes": ["At Sn the calculation gives a contact hyperfine field of zero.", "By Löwdin's projections, Sn's valence shell holds 1.88 s and 1.70 p electrons, of which the p orbital along the axis of Vzz holds 0.55 electrons, and the two across it 0.57 each on average. These counts move charge from anions to cations, so they compare only between sites with like neighbours, and to about 0.03 electron. In our tests an imbalance of under 0.2 electron followed the gradient poorly. In a few test crystals an s electron was worth about +3.6 mm/s of shift, and a p electron −0.4."]}, "run_times": {"this_property": ["r²SCAN single point with electric field gradients (16 atoms, 96 k-points, spin-polarised): 8.7 min on 16 vCPUs (Intel Xeon).", "r²SCAN single point (16 atoms, 96 k-points, spin-polarised): 5.8 min on 16 vCPUs (Intel Xeon).", "Together these used 3.9 vCPU-hours."]}}